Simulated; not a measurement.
{"formula": "Ba4Sb6O19", "space_group": "I23", "property": "point defect", "of": {"defect": "La on Ba's site"}, "method": {"name": "HSE06 supercell at one k-point, with the atoms held where r²SCAN left them after a search in PBEsol, and corrected for its size", "program": "VASP 6.6.1, with our DFT code for the band gap and the permittivities, and pydefect 0.10.1 for the correction", "known_error": "Twenty donors' levels were 0.13 eV from measured ones on average, but the eight deeper than 0.1 eV were 0.3 off and the worst 1.2."}, "notes": ["Charges from +1 to −1 were calculated, in a supercell of 58 atoms whose images lie 9.6 Å apart. There, at one k-point, VASP relaxed eight defect structures with PBEsol, and then, with r²SCAN, the best at each charge that the defect held. A relaxation stops, often at its first step in the second functional, once it is predicted to gain under 4 meV more in the first or 8 meV in the second, and that gain is counted. One that runs out of steps may have up to 50 meV left. The size correction (after Kumagai and Oba) uses a static permittivity of 10.2.", "Where La has a partly filled d or f shell, its levels are less sure, since its structures and spins are r²SCAN's, and a hybrid too can misplace such a shell.", "A DX centre isn't ruled out, since the search has missed that deep state of charge −1 in other such donors. Only the nearest neighbours are listed, so longer bonds may be left out.", "The remaining notes are on the crystal's structure and ground state.", "The gap in r²SCAN is typically 20 to 30% too narrow, by our tests."], "caution": "Some of these results are doubtful; see the notes after them.", "values": {"host_band_gap_eV": 2.78, "stable_charges": [1, 0], "transition_levels": [{"charges": "+1/0", "above_valence_band_eV": 2.73, "below_conduction_band_eV": 0.05, "kind": "shallow donor"}]}, "structure": {"cell": {"a": 9.558}, "sites": [["Ba", "8c", 0.1518, 0.1518, 0.1518], ["Sb", "12e", 0.1596, 0.5, 0], ["O", "2a", 0, 0, 0], ["O", "12d", 0.363, 0, 0], ["O", "24f", 0.0179, 0.2907, 0.6575]], "relaxed_in": "r²SCAN", "starting_structure": "a calculated one from the Alexandria database"}, "ground_state": {"method": "r²SCAN", "program": "our DFT code", "energy_above_hull_meV_per_atom": 0, "magnetic_order": "none"}, "notes_on_the_results": {"notes": ["VASP then ran HSE06 on two of the defect's structures and on the perfect cell, with the atoms held. Those are the states that were stable in r²SCAN or might become so, and the hybrid hasn't tested any other charge. The valence-band top is the perfect cell's highest level, moved by r²SCAN's step from its k-point to the true top, and the gap of 2.8 eV is HSE06's by our DFT code. These values leave out spin–orbit coupling, which narrows the ground state's gap by 0.02 eV.", "As the Fermi level rises through the gap, the defect's charge goes from +1 to 0. (+1/0) is shallow: no deeper state of its electron was found, and a hydrogen-like model with a calculated band mass of 0.39 free-electron masses binds it by roughly 0.052 eV. No negative state was found to be stable in the gap.", "Counting from the valence-band top, the study from r²SCAN's energies, in the same gap, has (+1/0) shallow, about 0.052 eV from its own band's edge by a hydrogen-like model.", "At a charge of +1, it has 7 O at 2.14 to 2.84 Å, where Ba had 7 O at 2.51 to 2.88 Å.", "In HSE06 some of the charge is in a band at a charge of 0, so that state is left out.", "These further numbers aren't settled. A state at a charge of 0 isn't counted, since some of the charge is in a band. If it is counted, then by HSE06's own states, at +1 and 0, (+1/0) lies 0.22 eV inside the conduction band. The energy of so spread an electron depends on the cell. At its one k-point, the perfect crystal's lowest empty level lies 0.49 eV above the conduction-band bottom, and the electron gains up to 0.15 eV by exchange with itself.", "A shallow level's depth isn't the hybrid's own, since the model takes its mass and permittivity from the study in r²SCAN. HSE06 often makes so wide a gap too narrow, by a few tenths of an eV or, in the widest, by over 2 eV, so levels may lie further from one edge or both than is given, and one just inside the true gap may be missed."]}, "run_times": {"this_property": ["Our DFT code, HSE06 single point (29 atoms, 3×3×3 k-mesh): 60 s on 16 vCPUs (Intel Xeon).", "Our DFT code, r²SCAN single point with band energies (29 atoms, 4×4×4 k-mesh, bands at 4 k-points): 27 s on 4 vCPUs (Intel Xeon).", "Our DFT code, r²SCAN DFPT Γ-point phonons, permittivity and Born charges with their ground state (29 atoms, 32 k-points, 32-point k-mesh for the field's response in a reduced basis): 14 min on 16 vCPUs (Intel Xeon).", "pydefect, finite-size charge corrections, 12 runs: 2 to 5 s each on 4 vCPUs (AMD EPYC), summing to 39 s.", "Its runs, timed or not, include those on the perfect crystal, and the semilocal search for the defect's structures."]}}